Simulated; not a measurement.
{"formula": "BaMg3GeN4", "space_group": "Cm", "property": "Pockels effect", "method": {"name": "r²SCAN perturbation theory for χ⁽²⁾, the Raman tensors, the Born charges and the vibrations at Γ, in a clamped cell at 0 K and at low optical frequency", "program": "The DFT code, with our own scripts for combining those by Veithen, Gonze and Ghosez's formula", "known_error": "In our tests on ten bulk crystals with gaps over 1.5 eV in r²SCAN, a main entry was typically 16% from the measured one and 0.6 to 1.3 times it, but three or four times off against films of AlN and GaN, and other entries were rougher."}, "notes": ["r is in Voigt's notation, with x along a, y along b and z normal to both. Symmetry gives the entries that aren't listed, and all change sign in the inverted crystal.", "Each largest value is over all polarisations of the light and directions of the field. The field's sense, which isn't given, is the one that makes r positive, and its parts' signs follow that.", "A field E changes the refractive index n by −n³rE/2.", "The electrons' and the ions' parts are given for the six largest entries only.", "The remaining notes are on the crystal's structure and ground state.", "The gap in r²SCAN is typically 20 to 30% too narrow, by our tests."], "values": {"largest_r_pm_per_V": 4.51, "largest_n3r_pm_per_V": 57.4, "largest_n3r_over_the_permittivity_along_the_field_pm_per_V": 3.66, "of_the_largest_r": {"light_polarised": "at θ = 37° from z and φ = 180° from x", "field": "at θ = 54° from z and φ = 180° from x", "electrons_part_pm_per_V": 2.68, "ions_part_pm_per_V": 1.83, "clamped_permittivity_along_the_field": 15.7, "vibrations_that_give_most": [{"frequency_cm-1": 118, "part_pm_per_V": 1.06, "kinetic_energy": "54% on Ba, 24% on Ge and 12% on N"}, {"frequency_cm-1": 429, "part_pm_per_V": 0.45, "kinetic_energy": "67% on N, 21% on Mg and 12% on Ge"}, {"frequency_cm-1": 739, "part_pm_per_V": -0.31, "kinetic_energy": "92% on N"}]}, "r_pm_per_V": {"r31": -2.92, "r62": 2.89, "r53": -2.2, "r51": 1.73, "r21": 1.5, "r13": 1.1, "r42": 0.97, "r23": -0.87, "r11": -0.28, "r33": 0.23}, "electrons_parts_pm_per_V": {"r31": -1.0, "r62": 1.22, "r53": -0.98, "r51": 1.33, "r21": 1.19, "r13": 1.33}, "ions_parts_pm_per_V": {"r31": -1.92, "r62": 1.67, "r53": -1.22, "r51": 0.4, "r21": 0.31, "r13": -0.22}, "refractive_indices_for_light_polarised": {"at θ = 33° from z and φ = 180° from x": 2.335, "at θ = 57° from z and φ = 0° from x": 2.368, "along b": 2.387}}, "structure": {"cell": {"a": 11.927, "b": 3.425, "c": 8.448, "beta": 134.58}, "sites": [["Ba", "2a", 0, 0, 0], ["Mg", "2a", 0.1858, 0, 0.5604], ["Mg", "2a", 0.3807, 0, 0.202], ["Mg", "2a", 0.6517, 0, 0.8329], ["Ge", "2a", 0.8116, 0, 0.4483], ["N", "2a", 0.259, 0, 0.8624], ["N", "2a", 0.4059, 0, 0.6244], ["N", "2a", 0.6205, 0, 0.3739], ["N", "2a", 0.7862, 0, 0.2087]], "relaxed_in": "r²SCAN", "starting_structure": "a calculated one, made by putting other elements into a structure from the Materials Project or the Crystallography Open Database and relaxing it with the learned potential PET-OMat"}, "ground_state": {"method": "r²SCAN", "program": "dft", "energy_above_hull_meV_per_atom": 17, "magnetic_order": "none"}, "notes_on_the_results": {"notes": ["The electrons' response keeps r²SCAN's own gap, which is about 2.0 eV on its k-mesh, though a mesh can miss the band edges. The cell is clamped, as above its acoustic resonances, so the part that a piezoelectric strain adds is left out.", "The product n³r is largest for about the same light and field as r.", "The ratio of n³r to the clamped permittivity along the field is largest for about the same light and field as r."]}, "run_times": {"this_property": ["r²SCAN DFPT Raman tensors and χ⁽²⁾ with their ground state (9 atoms, 147 k-points, 605-point k-mesh for the density and further k-points of its own for the field's response): 3.0 min on 16 vCPUs (AMD EPYC).", "r²SCAN DFPT Γ-point phonons, permittivity and Born charges with their ground state (9 atoms, 144 k-points, further k-points of its own for the field's response): 43 s on 16 vCPUs (Intel Xeon).", "Together these used 60 vCPU-minutes."]}}